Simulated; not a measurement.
{"material": "amorphous SiO₂/largely crystalline HfO₂ with an oxide layer of 75% V and 25% W", "family": "dipole layers between amorphous silica and largely crystalline hafnia", "design": {"dopant": "W", "codopant": "V", "share": 75}, "added_cations_1e14_per_cm2": {"V": 5.44, "W": 1.81}, "method": "Learned potentials made this structure. NEP89 quenched the two films, and PET-MAD relaxed them, and then, with every mass set to 25 u, melted the middle of the stack at 5000 K, held it at 3200 K for 4.5 ps, cooled it to 1400 K in 9 ps and then to 100 K, and relaxed it. r²SCAN at 500 eV (PAW, Γ point, dipole correction) then relaxed it for up to 12 steps, towards 0.12 eV/Å. Atoms tagged 0 stayed where the potentials put them, and those tagged 2 moved as one body. The undoped stacks' and crystalline oxides' values were calculated beforehand in the DFT code, with the same PAW files. A threshold shift is the vacuum step of a blank, which is the same stack with a layer of HfO₂, less this stack's.", "check_against_measurements": "This method missed its check: for six elements, differences between mean shifts were 0.32 V off, where 0.25 was allowed and predicting no change gives 0.44. That supports a large change's direction, and not its size. The other quantities are unchecked. No measured shift was compared for V. No measured shift was compared for W.", "limits": "There is no silicon channel, gate metal or fixed charge, and the layer was put at the interface by hand. The potentials have no explicit long-range electrostatics. PET-MAD's energies favour large dipoles more than r²SCAN's do, so it probably exaggerates differences between layers. The slab's free faces can set its gap. The melt's height is fixed by an assumed volume for each oxide, which the added thickness mostly repeats.", "note": "This is one small glass. Its step scatters from glass to glass by 0.6 to 1.2 V, depending on the layer, so only the mean of many is a prediction. A state's shares are as the DFT code divides it among the atoms, and another division would give other shares.", "zero_of_the_shifts": "The blank only adds HfO₂ to HfO₂, which should shift nothing, yet its vacuum step lies 0.26 ± 0.05 V from that of the stack with no layer, for an unknown cause. So the zero of these shifts is unsure by about that much, and those from the blank were mostly more negative than the measured ones. This layer's mean shift is negative from the blank and positive from the stack with no layer, so the calculation doesn't show which way it moves a threshold.", "threshold_shift_of_all_cells_V": {"mean": -0.19, "standard_error": 0.072, "cells": 119, "mean_from_the_stack_with_no_layer": 0.081}, "r2SCAN": {"vacuum_step_hafnia_less_silica_eV": -1.475, "slab_gap_eV": 1.948, "highest_filled_state_shares": {"Si": 0.0, "O": 0.95, "Hf": 0.04, "V": 0.0, "W": 0.0}, "lowest_empty_state_shares": {"Si": 0.0, "O": 0.24, "Hf": 0.03, "V": 0.73, "W": 0.0}, "threshold_shift_V": 0.102, "largest_force_left_eV_per_angstrom": 0.096, "dopants": {"V": {"effective_coordination_number": 3.84, "oxygen_bond_angstrom": 1.71, "share_of_its_oxygens_on_Si": 0.12, "share_of_its_oxygens_on_Hf": 0.71}, "W": {"effective_coordination_number": 3.83, "oxygen_bond_angstrom": 1.772, "share_of_its_oxygens_on_Si": 0.12, "share_of_its_oxygens_on_Hf": 0.75}}, "Si_O_Si_bridges": 45, "oxygens_on_one_Si": 6, "O_O_bonds": 0}, "structure_from_the_learned_potentials": {"cell_angstrom": [10.5, 10.5, 30.0], "elements": "Si Si Si O Si O Si O O O O Si Si Si Si O O Si O Si Si O O Si O Si O O Si O O Si O Si O Si Si O Si Si Si O O O O O O O O Si O O O O Si O O O O O O O O O O O O O O O O O O Hf Hf O O O O O O O O O Hf O O O O O O O O Hf O O O Hf O Hf O O Hf O Hf Hf Hf O O O Hf O O Hf Hf O O Hf O O Hf Hf O O O Hf Hf O O Hf Hf O Hf O O O O Hf Hf O O Hf O O O O O O O O O O O V V V O W O O O W V O V O V O O O O O O", "tags": "10111100011101110101110110100110100001000111000001010100100100000101011121111211211122212221211122121122112222222211222211212111121121211212122111111111111111111111111111111", "positions_angstrom": [[2.935, 6.943, 11.101], [4.583, 10.281, 6.09], [5.649, 6.203, 10.995], [0.97, 0.238, 11.235], [8.833, 1.377, 12.887], [8.337, 3.944, 10.03], [7.96, 3.932, 8.475], [3.571, 0.845, 5.332], [2.392, 4.998, 7.594], [1.642, 3.294, 12.946], [5.963, 6.97, 9.614], [8.5, 6.393, 11.948], [2.43, 1.911, 5.848], [5.84, 2.392, 13.115], [4.623, 3.258, 10.386], [2.986, 0.496, 9.701], [4.439, 0.126, 7.692], [1.836, 4.164, 11.591], [9.932, 1.533, 7.348], [9.489, 3.846, 11.158], [9.932, 10.36, 10.785], [4.415, 6.912, 11.774], [4.771, 2.489, 8.87], [2.453, 10.109, 10.95], [5.369, 4.675, 10.525], [3.667, 1.329, 8.494], [3.211, 6.395, 9.6], [2.744, 3.464, 5.42], [8.448, 7.494, 6.646], [7.305, 1.762, 13.22], [3.623, 10.362, 12.042], [3.612, 7.319, 6.377], [2.043, 5.788, 11.828], [7.721, 10.218, 5.908], [0.664, 5.128, 5.728], [2.115, 6.365, 8.425], [6.062, 6.389, 8.115], [9.397, 2.393, 11.78], [2.249, 4.91, 5.969], [8.604, 1.15, 8.202], [9.87, 1.815, 5.744], [3.057, 3.506, 10.716], [10.139, 8.902, 10.147], [8.886, 6.721, 10.399], [9.361, 3.34, 5.407], [0.924, 1.578, 5.279], [7.606, 2.42, 8.017], [9.434, 7.773, 7.924], [8.337, 8.736, 5.606], [9.913, 7.493, 9.422], [4.711, 6.505, 7.255], [5.324, 2.379, 11.575], [7.852, 10.403, 7.521], [8.997, 10.441, 12.118], [9.651, 4.77, 6.15], [9.295, 4.494, 7.723], [0.721, 6.572, 9.208], [6.132, 10.405, 5.563], [3.072, 6.178, 5.32], [9.124, 4.938, 12.296], [4.128, 8.732, 5.79], [7.008, 7.414, 7.34], [8.808, 6.131, 5.816], [6.715, 4.896, 8.105], [2.352, 7.602, 7.386], [9.056, 7.431, 13.029], [8.712, 0.802, 5.165], [2.349, 8.462, 10.953], [2.51, 1.845, 7.476], [9.168, 0.768, 9.661], [5.806, 3.919, 13.805], [0.506, 4.045, 10.65], [8.61, 1.728, 24.762], [2.109, 6.992, 20.933], [8.689, 10.457, 20.613], [4.377, 10.431, 19.307], [2.34, 5.992, 17.329], [8.58, 3.479, 22.808], [0.52, 6.91, 19.641], [6.474, 1.442, 17.622], [0.926, 8.714, 24.835], [5.03, 8.692, 21.108], [7.5, 8.605, 20.105], [6.683, 0.396, 20.263], [4.735, 5.216, 23.292], [8.614, 8.72, 24.771], [8.577, 10.467, 22.816], [8.943, 2.466, 16.623], [5.854, 3.47, 22.995], [3.364, 1.721, 24.774], [8.583, 6.978, 22.806], [4.39, 1.792, 21.132], [0.61, 6.972, 23.006], [3.045, 3.452, 20.699], [1.772, 1.943, 21.069], [7.162, 5.974, 20.489], [3.366, 8.711, 24.762], [7.324, 6.969, 24.388], [1.81, 4.948, 21.172], [9.99, 5.224, 23.293], [8.813, 6.789, 18.399], [1.378, 3.559, 19.111], [7.319, 3.474, 24.388], [3.331, 6.95, 22.814], [9.022, 6.992, 20.495], [2.817, 0.201, 20.758], [9.99, 8.719, 23.305], [3.325, 10.473, 22.817], [3.326, 3.46, 22.808], [3.364, 5.207, 24.768], [9.991, 1.722, 23.3], [0.924, 1.722, 24.83], [0.921, 5.222, 24.826], [7.322, 10.471, 24.396], [3.973, 7.285, 17.695], [5.431, 5.762, 18.403], [0.602, 3.472, 23.009], [2.075, 10.468, 24.405], [6.175, 8.717, 24.82], [0.604, 10.469, 23.022], [0.03, 3.448, 20.596], [2.41, 3.953, 17.455], [6.169, 5.22, 24.817], [9.736, 5.22, 21.2], [8.611, 5.228, 24.759], [0.299, 6.693, 17.594], [5.392, 1.762, 19.253], [8.926, 0.315, 18.643], [9.064, 3.57, 19.122], [2.074, 6.964, 24.399], [7.112, 6.848, 17.289], [5.762, 8.314, 18.182], [4.734, 1.721, 23.298], [9.752, 8.792, 21.166], [6.172, 1.727, 24.821], [9.679, 1.66, 21.132], [10.032, 9.291, 14.724], [4.742, 8.715, 23.295], [1.15, 2.033, 14.416], [5.85, 10.471, 23.011], [2.066, 8.945, 21.158], [2.074, 3.468, 24.397], [5.856, 6.966, 22.997], [3.393, 7.192, 19.492], [3.834, 3.053, 18.784], [5.33, 6.507, 15.983], [0.905, 0.711, 16.375], [6.428, 3.453, 19.763], [4.87, 1.512, 14.052], [1.629, 0.196, 19.01], [2.298, 0.429, 14.284], [7.927, 7.695, 15.763], [0.025, 6.866, 15.595], [5.89, 9.255, 19.83], [8.1, 0.963, 17.23], [3.878, 0.054, 13.764], [4.279, 3.944, 16.314], [1.388, 9.931, 17.436], [6.884, 6.3, 12.023], [1.704, 3.147, 15.897], [7.616, 4.886, 16.935], [4.842, 4.982, 15.022], [8.961, 3.94, 17.48], [0.066, 8.761, 17.576], [5.912, 5.051, 19.929], [3.428, 5.458, 14.239], [9.394, 7.852, 14.736], [9.78, 1.579, 14.156], [4.426, 9.252, 14.493], [4.583, 5.013, 21.062], [7.995, 10.426, 16.059], [2.84, 8.895, 17.034], [10.455, 4.718, 17.189]]}, "structure_after_r2SCAN": {"cell_angstrom": [10.5, 10.5, 30.0], "elements": "Si Si Si O Si O Si O O O O Si Si Si Si O O Si O Si Si O O Si O Si O O Si O O Si O Si O Si Si O Si Si Si O O O O O O O O Si O O O O Si O O O O O O O O O O O O O O O O O O Hf Hf O O O O O O O O O Hf O O O O O O O O Hf O O O Hf O Hf O O Hf O Hf Hf Hf O O O Hf O O Hf Hf O O Hf O O Hf Hf O O O Hf Hf O O Hf Hf O Hf O O O O Hf Hf O O Hf O O O O O O O O O O O V V V O W O O O W V O V O V O O O O O O", "tags": "10111100011101110101110110100110100001000111000001010100100100000101011121111211211122212221211122121122112222222211222211212111121121211212122111111111111111111111111111111", "positions_angstrom": [[2.923, 6.926, 11.099], [4.583, 10.281, 6.09], [5.64, 6.195, 10.986], [0.962, 0.215, 11.224], [8.803, 1.379, 12.883], [8.328, 3.935, 10.032], [7.96, 3.932, 8.475], [3.571, 0.845, 5.332], [2.392, 4.998, 7.594], [1.615, 3.296, 12.954], [5.954, 6.975, 9.614], [8.489, 6.368, 11.937], [2.43, 1.911, 5.848], [5.812, 2.412, 13.145], [4.614, 3.256, 10.388], [2.997, 0.492, 9.708], [4.439, 0.126, 7.692], [1.82, 4.152, 11.591], [9.932, 1.533, 7.348], [9.482, 3.831, 11.153], [9.918, 10.351, 10.783], [4.401, 6.882, 11.778], [4.771, 2.489, 8.87], [2.449, 10.097, 10.943], [5.362, 4.672, 10.506], [3.667, 1.329, 8.494], [3.209, 6.382, 9.601], [2.744, 3.464, 5.42], [8.448, 7.494, 6.646], [7.28, 1.785, 13.218], [3.589, 10.348, 12.068], [3.612, 7.319, 6.377], [2.022, 5.776, 11.824], [7.721, 10.218, 5.908], [0.664, 5.128, 5.728], [2.115, 6.365, 8.425], [6.062, 6.389, 8.115], [9.39, 2.381, 11.778], [2.249, 4.91, 5.969], [8.604, 1.15, 8.202], [9.87, 1.815, 5.744], [3.049, 3.498, 10.728], [10.111, 8.886, 10.161], [8.886, 6.691, 10.393], [9.361, 3.34, 5.407], [0.924, 1.578, 5.279], [7.606, 2.42, 8.017], [9.434, 7.773, 7.924], [8.337, 8.736, 5.606], [9.906, 7.482, 9.42], [4.711, 6.505, 7.255], [5.303, 2.405, 11.604], [7.852, 10.403, 7.521], [8.984, 10.443, 12.119], [9.651, 4.77, 6.15], [9.295, 4.494, 7.723], [0.722, 6.571, 9.21], [6.132, 10.405, 5.563], [3.072, 6.178, 5.32], [9.121, 4.921, 12.297], [4.128, 8.732, 5.79], [7.008, 7.414, 7.34], [8.808, 6.131, 5.816], [6.715, 4.896, 8.105], [2.352, 7.602, 7.386], [9.029, 7.414, 13.024], [8.712, 0.802, 5.165], [2.35, 8.45, 10.941], [2.51, 1.845, 7.476], [9.161, 0.762, 9.661], [5.745, 3.923, 13.875], [0.497, 4.023, 10.642], [8.346, 1.904, 24.815], [1.893, 7.158, 20.973], [8.452, 10.62, 20.686], [4.168, 10.57, 19.359], [2.155, 6.086, 17.371], [8.316, 3.655, 22.861], [0.303, 7.057, 19.691], [6.282, 1.539, 17.694], [0.661, 8.89, 24.889], [4.811, 8.837, 21.152], [7.292, 8.775, 20.141], [6.454, 0.539, 20.327], [4.47, 5.392, 23.345], [8.349, 8.897, 24.825], [8.313, 10.644, 22.869], [8.752, 2.523, 16.64], [5.59, 3.646, 23.049], [3.1, 1.897, 24.827], [8.319, 7.155, 22.86], [4.158, 1.955, 21.179], [0.346, 7.149, 23.06], [2.818, 3.63, 20.75], [1.537, 2.126, 21.113], [6.949, 6.134, 20.484], [3.101, 8.888, 24.815], [7.06, 7.146, 24.442], [1.587, 5.12, 21.24], [9.726, 5.401, 23.346], [8.62, 6.937, 18.416], [1.171, 3.772, 19.162], [7.054, 3.65, 24.441], [3.067, 7.126, 22.867], [8.815, 7.156, 20.52], [2.587, 0.379, 20.794], [9.726, 8.896, 23.358], [3.06, 10.649, 22.87], [3.061, 3.637, 22.862], [3.099, 5.384, 24.821], [9.726, 1.898, 23.354], [0.659, 1.899, 24.884], [0.656, 5.398, 24.879], [7.057, 10.648, 24.449], [3.782, 7.367, 17.73], [5.213, 5.846, 18.438], [0.338, 3.648, 23.063], [1.811, 10.644, 24.459], [5.91, 8.894, 24.873], [0.339, 10.646, 23.075], [-0.191, 3.61, 20.645], [2.226, 4.051, 17.493], [5.905, 5.397, 24.871], [9.497, 5.383, 21.242], [8.346, 5.405, 24.812], [0.108, 6.798, 17.634], [5.184, 1.901, 19.31], [8.731, 0.454, 18.714], [8.88, 3.693, 19.131], [1.809, 7.14, 24.452], [6.926, 6.945, 17.311], [5.565, 8.402, 18.232], [4.469, 1.898, 23.351], [9.522, 8.956, 21.223], [5.907, 1.903, 24.874], [9.436, 1.828, 21.186], [9.695, 9.391, 14.727], [4.477, 8.892, 23.349], [1.087, 2.068, 14.444], [5.585, 10.647, 23.065], [1.845, 9.117, 21.166], [1.81, 3.644, 24.45], [5.592, 7.142, 23.05], [3.175, 7.306, 19.521], [3.624, 3.179, 18.837], [5.166, 6.541, 16.006], [0.787, 0.742, 16.322], [6.236, 3.577, 19.828], [4.858, 1.496, 14.065], [1.471, 0.419, 19.014], [2.264, 0.478, 14.299], [7.74, 7.651, 15.712], [-0.07, 7.041, 15.644], [5.666, 9.39, 19.866], [7.899, 1.041, 17.293], [3.835, 0.061, 13.785], [4.117, 3.986, 16.357], [1.261, 10.048, 17.482], [6.876, 6.276, 12.014], [1.54, 3.198, 15.953], [7.401, 4.961, 17.007], [4.736, 4.993, 15.062], [8.766, 4.016, 17.483], [-0.053, 8.878, 17.653], [5.704, 5.175, 19.973], [3.338, 5.442, 14.236], [9.223, 7.889, 14.739], [9.727, 1.598, 14.166], [4.347, 9.244, 14.516], [4.375, 5.173, 21.107], [7.776, 10.409, 16.208], [2.722, 9.028, 17.104], [10.234, 4.836, 17.171]]}, "run_times": ["melt and quench of 2 cells with the learned potential PET-MAD, 64 runs (173 atoms): 3,516 to 6,441 s each on 4 vCPUs (AMD EPYC).", "r²SCAN relaxation, 128 runs (173 atoms): 107 to 1,546 s each on 16 vCPUs (AMD EPYC, Intel Xeon).", "HSE06 single point, 4 runs (173 atoms): 647 to 3,188 s each on 16 vCPUs (AMD EPYC, Intel Xeon)."]}